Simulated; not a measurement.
{"formula": "C14H20BN", "space_group": "P2_1/m", "property": "electric field gradients and quadrupole couplings", "method": {"name": "r²SCAN+rVV10", "program": "dft", "known_error": "In our tests on 74 crystals, 83 quadrupole couplings of various elements lay typically 10% from the measured ones, and within 25% four times in five, though small ones can be far off."}, "notes": ["The gradients are for atoms at rest. Vzz is the tensor's principal value of largest size. A coupling is the size of eQVzz/h, for the isotope's tabulated quadrupole moment Q (Stone, IAEA, INDC(NDS)-0833, 2021). A site's number counts its element's sites in the structure's order.", "Our tests had no ²H, and no ¹⁴N in a molecule. Where water or a CH₃, NH₃ or NH₄ group turns, a measured coupling is an average, and can be far smaller.", "The remaining notes are on the crystal's structure and ground state.", "In a crystal of molecules, the gap in r²SCAN+rVV10 was typically 35 to 45% narrower than by G₀W₀ in our tests."], "caution": "Some of these results are doubtful; see the notes after them.", "values": {"sites": {"C1": {"Vzz_1e21_V_per_m2": -3.05, "asymmetry": 0.93}, "C2": {"Vzz_1e21_V_per_m2": 3.02, "asymmetry": 0.06}, "C3": {"Vzz_1e21_V_per_m2": 0.3, "asymmetry": 0.24}, "C4": {"Vzz_1e21_V_per_m2": -2.97, "asymmetry": 0.96}, "C5": {"Vzz_1e21_V_per_m2": 3.04, "asymmetry": 0.06}, "C6": {"Vzz_1e21_V_per_m2": -0.074, "asymmetry": 0.62}, "C7": {"Vzz_1e21_V_per_m2": -2.12, "asymmetry": 0.12}, "C8": {"Vzz_1e21_V_per_m2": 3.98, "asymmetry": 0.02}, "C9": {"Vzz_1e21_V_per_m2": 0.188, "asymmetry": 0.96}, "C10": {"Vzz_1e21_V_per_m2": -1.92, "asymmetry": 0.2}, "C11": {"Vzz_1e21_V_per_m2": 0.076, "asymmetry": 0.36}, "H1": {"Vzz_1e21_V_per_m2": 2.84, "asymmetry": 0.05, "isotope": "2H", "quadrupole_coupling_size_MHz": 0.196, "highest_NQR_line_MHz": 0.149}, "H2": {"Vzz_1e21_V_per_m2": 2.82, "asymmetry": 0.08, "isotope": "2H", "quadrupole_coupling_size_MHz": 0.195, "highest_NQR_line_MHz": 0.15}, "H3": {"Vzz_1e21_V_per_m2": 2.85, "asymmetry": 0.06, "isotope": "2H", "quadrupole_coupling_size_MHz": 0.197, "highest_NQR_line_MHz": 0.151}, "H4": {"Vzz_1e21_V_per_m2": 2.77, "asymmetry": 0.0, "isotope": "2H", "quadrupole_coupling_size_MHz": 0.191, "highest_NQR_line_MHz": 0.144}, "H5": {"Vzz_1e21_V_per_m2": 2.7, "asymmetry": 0.01, "isotope": "2H", "quadrupole_coupling_size_MHz": 0.187, "highest_NQR_line_MHz": 0.141}, "H6": {"Vzz_1e21_V_per_m2": 2.8, "asymmetry": 0.07, "isotope": "2H", "quadrupole_coupling_size_MHz": 0.194, "highest_NQR_line_MHz": 0.149}, "H7": {"Vzz_1e21_V_per_m2": 2.88, "asymmetry": 0.06, "isotope": "2H", "quadrupole_coupling_size_MHz": 0.199, "highest_NQR_line_MHz": 0.152}, "H8": {"Vzz_1e21_V_per_m2": 2.72, "asymmetry": 0.0, "isotope": "2H", "quadrupole_coupling_size_MHz": 0.188, "highest_NQR_line_MHz": 0.141}, "H9": {"Vzz_1e21_V_per_m2": 2.73, "asymmetry": 0.06, "isotope": "2H", "quadrupole_coupling_size_MHz": 0.188, "highest_NQR_line_MHz": 0.144}, "H10": {"Vzz_1e21_V_per_m2": 2.73, "asymmetry": 0.01, "isotope": "2H", "quadrupole_coupling_size_MHz": 0.189, "highest_NQR_line_MHz": 0.142}, "H11": {"Vzz_1e21_V_per_m2": 2.82, "asymmetry": 0.05, "isotope": "2H", "quadrupole_coupling_size_MHz": 0.195, "highest_NQR_line_MHz": 0.149}, "H12": {"Vzz_1e21_V_per_m2": 2.73, "asymmetry": 0.02, "isotope": "2H", "quadrupole_coupling_size_MHz": 0.189, "highest_NQR_line_MHz": 0.142}, "H13": {"Vzz_1e21_V_per_m2": 2.75, "asymmetry": 0.04, "isotope": "2H", "quadrupole_coupling_size_MHz": 0.19, "highest_NQR_line_MHz": 0.144}, "H14": {"Vzz_1e21_V_per_m2": 2.74, "asymmetry": 0.0, "isotope": "2H", "quadrupole_coupling_size_MHz": 0.189, "highest_NQR_line_MHz": 0.142}, "B": {"Vzz_1e21_V_per_m2": 2.06, "asymmetry": 0.11, "Vzz_axis": "towards a neighbouring N", "isotope": "11B", "quadrupole_coupling_size_MHz": 2.02, "highest_NQR_line_MHz": 1.01}, "N": {"Vzz_1e21_V_per_m2": -4.67, "asymmetry": 0.03, "isotope": "14N", "quadrupole_coupling_size_MHz": 2.31, "highest_NQR_line_MHz": 1.75}}}, "structure": {"cell": {"a": 8.299, "b": 6.69, "c": 10.385, "beta": 104.61}, "sites": [["C", "2e", 0.0133, 0.25, 0.0852], ["C", "2e", 0.0827, 0.25, 0.9773], ["C", "2e", 0.4769, 0.25, 0.3151], ["C", "2e", 0.7462, 0.25, 0.9474], ["C", "2e", 0.8074, 0.25, 0.8353], ["C", "2e", 0.8341, 0.25, 0.4519], ["C", "2e", 0.917, 0.25, 0.3354], ["C", "2e", 0.9785, 0.25, 0.85], ["C", "4f", 0.2744, 0.563, 0.5542], ["C", "4f", 0.3467, 0.5535, 0.8048], ["C", "4f", 0.4168, 0.5615, 0.6813], ["H", "2e", 0.029, 0.25, 0.7634], ["H", "2e", 0.0893, 0.25, 0.1863], ["H", "2e", 0.217, 0.25, 0.994], ["H", "2e", 0.3749, 0.25, 0.2241], ["H", "2e", 0.4201, 0.25, 0.3997], ["H", "2e", 0.614, 0.25, 0.9409], ["H", "2e", 0.7217, 0.25, 0.7377], ["H", "2e", 0.9299, 0.25, 0.547], ["H", "4f", 0.0011, 0.6183, 0.6549], ["H", "4f", 0.198, 0.0716, 0.5505], ["H", "4f", 0.2779, 0.087, 0.8032], ["H", "4f", 0.3265, 0.5577, 0.467], ["H", "4f", 0.4509, 0.5494, 0.8946], ["H", "4f", 0.4944, 0.0706, 0.678], ["B", "2e", 0.7703, 0.25, 0.199], ["N", "2e", 0.8478, 0.25, 0.071]], "relaxed_in": "r²SCAN+rVV10", "starting_structure": "a measured one from the Crystallography Open Database"}, "ground_state": {"method": "r²SCAN+rVV10", "program": "dft", "energy_above_hull_meV_per_atom": 148, "magnetic_order": "none"}, "notes_on_the_results": {"notes": ["By Löwdin's projections, B's p orbital along the axis of Vzz holds 0.57 electrons, and the two across it 0.79 each on average. These counts move charge from anions to cations, so they compare only between sites with like neighbours, and to about 0.03 electron. In our tests such counts followed large changes of a gradient, but not always those of about 10%.", "Where the asymmetry is near 1, Vzz's sign and axis say little.", "The remaining notes are on the crystal's structure and ground state.", "Its volume ends 5% smaller than in the measured structure from which it began. The calculation leaves out thermal and zero-point expansion."]}, "run_times": {"this_property": ["r²SCAN+rVV10 single point with electric field gradients (72 atoms, 72 k-points): 27 s on 16 vCPUs (Intel Xeon).", "r²SCAN+rVV10 single point (72 atoms, 72 k-points): 26 s on 16 vCPUs (AMD EPYC).", "Together these used 14 vCPU-minutes."]}}